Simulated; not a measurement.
{"formula": "TiTaRhIr", "space_group": "I-4m2", "property": "electric field gradients and quadrupole couplings", "method": {"name": "r²SCAN", "program": "dft", "known_error": "In our tests on 74 crystals, none a known magnet or with a U, 83 quadrupole couplings lay typically 10% from the measured ones, but small ones can be far off, and in four salts with nearly degenerate d orbitals Fe's Mössbauer splittings were mostly 1.6 to 3 times too large."}, "notes": ["Spin–orbit coupling is left out, which can move the gradients at and beside Ta and Ir. In our tests it moved some heavy elements' by next to nothing, and Bi's in Bi₂Se₃ by over half.", "The gradients are those of the magnetic state, whose order, uneven filling of the orbitals or slight distortion can give a site a gradient or an asymmetry that the structure's symmetry forbids."], "caution": "Some of these results are doubtful; see the notes after them.", "structure": {"cell": {"a": 4.1, "c": 7.295}, "sites": [["Ti", "2a", 0, 0, 0], ["Ta", "2b", 0, 0, 0.5], ["Rh", "2c", 0, 0.5, 0.25], ["Ir", "2d", 0, 0.5, 0.75]], "relaxed_in": "r²SCAN", "starting_structure": "a calculated one from the Alexandria database"}, "values": {"sites": null}, "ground_state": {"method": "r²SCAN", "program": "dft", "energy_above_hull_meV_per_atom": 69, "magnetic_order": "antiferromagnetic", "kind_of_order_is_decided_in_this_method": false}, "notes_on_the_results": {"notes": ["The gradients are for atoms at rest. Vzz is the tensor's principal value of largest size, in 10²¹ V/m², and η its asymmetry. C_Q is the size of eQVzz/h, for ¹⁹¹Ir, which has spin 3/2 and Q = +816 mb (Stone, IAEA, INDC(NDS)-0833, 2021). None is given as a value, since a gradient at Ir didn't settle.", "The gradient at Ir didn't settle, since its Vzz of about −0.36 changes by 0.36 on a coarser mesh of k-points.", "Vzz at other sites: Ti +0.84, Ta −1.65, Rh +2.85.", "At another element's site that isn't called unsure, a coarser mesh of k-points may change the gradient by up to a quarter, or by 0.04 × 10²¹ V/m² where it is small.", "The remaining notes are on the crystal's structure and ground state.", "The magnetic order is undecided, since the lowest states are too close to rank with confidence. DFT often gives a metal weak moments that the real one lacks, so this one's may not be real."]}, "run_times": {"this_property": ["r²SCAN single point with electric field gradients, 2 runs (8 atoms, spin-polarised, 800 eV cutoff): 1.7 min (1,452 k-points) and 3.0 min (3,136 k-points) on 16 vCPUs (AMD EPYC)."]}}